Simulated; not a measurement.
{"formula": "BaAuAl", "space_group": "P4/nmm", "property": "electric field gradients and quadrupole couplings", "method": {"name": "r²SCAN", "program": "dft", "known_error": "These runs use's own PAW data, which differ from the ground state's."}, "notes": ["The gradients are for atoms at rest. Vzz is the tensor's principal value of largest size. A coupling is the size of eQVzz/h, for the isotope's tabulated quadrupole moment Q (Stone, IAEA, INDC(NDS)-0833, 2021).", "Spin–orbit coupling is left out, which can move the gradients at and beside Au. In our tests it moved some heavy elements' by next to nothing, and Bi's in Bi₂Se₃ by over half."], "caution": "Some of these results are doubtful; see the notes after them.", "values": {"sites": {"Ba": {"Vzz_1e21_V_per_m2": 4.15, "asymmetry": 0.0, "isotope": "137Ba", "quadrupole_coupling_size_MHz": 23.7, "highest_NQR_line_MHz": 11.8}, "Au": {"Vzz_1e21_V_per_m2": 6.02, "asymmetry": 0.0, "Vzz_axis": "along c", "isotope": "197Au", "quadrupole_coupling_size_MHz": 79.6, "highest_NQR_line_MHz": 39.8}, "Al": {"Vzz_1e21_V_per_m2": -0.7, "asymmetry": 0.0, "isotope": "27Al", "quadrupole_coupling_size_MHz": 2.48, "highest_NQR_line_MHz": 0.743}}}, "structure": {"origin_choice": 2, "cell": {"a": 4.487, "c": 8.354}, "sites": [["Ba", "2c", 0.25, 0.25, 0.3271], ["Au", "2c", 0.25, 0.25, 0.8366], ["Al", "2a", 0.75, 0.25, 0]], "relaxed_in": "r²SCAN", "starting_structure": "a calculated one from the Alexandria database"}, "ground_state": {"method": "r²SCAN", "program": "dft", "energy_above_hull_meV_per_atom": 84, "magnetic_order": "none"}, "notes_on_the_results": {"notes": ["By Löwdin's projections in the DFT code, Au's d orbitals hold 9.58 electrons, and dxy + dx²−y² − (dxz + dyz)/2 − dz² is −0.05, with z along the axis of Vzz. These counts move charge from anions to cations, so they compare only between sites with like neighbours, and to about 0.03 electron. A positive imbalance makes Vzz more positive, but uneven p orbitals, which aren't counted, often outweigh it.", "The gradient at Au is less sure than the known error says. Those of linear gold(I) were 11 to 38% too small, and those of square-planar gold(III) up to 1.9 mm/s off, most of all where the measured one is near zero.", "At Ba and Al, a coarser mesh of k-points may change the gradient by up to a quarter, or by 0.04 × 10²¹ V/m² where it is small.", "The remaining notes are on the crystal's structure and ground state.", "The crystal lies 84 meV per atom above another structure of this formula, one from OQMD in space group P2_13."]}, "run_times": {"this_property": ["r²SCAN single point with electric field gradients (6 atoms, 2,268 k-points): 29 s on 4 vCPUs (Intel Xeon).", "r²SCAN single point with electric field gradients on a coarser k-mesh as a check (6 atoms, 1,152 k-points): 40 s on 4 vCPUs (Intel Xeon).", "r²SCAN single point (6 atoms, 512 k-points): 13 s on 4 vCPUs (Intel Xeon).", "Together these used 5.5 vCPU-minutes."]}}